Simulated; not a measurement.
{"molecule": "SiMe2(NH2)", "what": "The cross section and rate for the ionisation of amidodimethylsilicon by electrons, with its polarisability, in the gas", "formula": "C2H8NSi", "ligands": {"Me": "methyl", "NH2": "amido"}, "about": "Each species is calculated as one molecule in vacuum, in its lowest form found. Molecules are chosen to fill series, and some have never been made.", "series": ["The ions of MMe2(NH2), in the gas", "The ions of Si(NH2)X2, in the gas", "The ions of SiMe2X, in the gas", "The ions of SiMeₙ(NH2), in the gas", "The ions of SiMe₃₋ₙ(NH2)ₙ, in the gas", "The ions of SiMe2(NH2)ₙ, in the gas"], "method": {"structure": "The lowest form found of the neutral, a doublet, from starts that the learned potential OrbMol-v2 proposed. It was relaxed in ωB97X-D3(BJ), in PySCF.", "cross_section": "The binary-encounter-Bethe (BEB) model of Kim and Rudd (Phys. Rev. A 50, 3954), a formula with no fitted constant, on the binding and kinetic energies of Hartree–Fock orbitals from PySCF 2.15.1. Those are in def2-TZVP. The level with the largest share (97%) of the orbital that ωB97X-D3(BJ)'s ion lacks is moved to ωB97M-V's vertical ionisation energy, as is any that lies above that, and the others keep Hartree–Fock's energies, which are often too deep. The rates depend strongly on those levels, so they're rougher than the peak. It's the total over all the ions that a collision gives, but leaves out excitation followed by autoionisation. Orbitals of like energies are listed together. Atoms beyond Ne have that basis uncontracted, and SBKJC core potentials, after Huo and Kim (Chem. Phys. Lett. 319, 576). Ionisation from those cores is left out.", "on_G₀W₀'s_levels": "The same sum, on ωB97X-D3(BJ)'s orbitals in that basis, with their binding energies from PySCF's G₀W₀ (density-fitted, by analytic continuation), and with no level moved. Each estimates a band of the photoelectron spectrum, without spin–orbit coupling, though beyond about 20 eV a real band often breaks up into satellites. Levels that DFT puts deeper than 40 eV only keep DFT's energies, and are marked so. A level's make-up is Löwdin's, in the free atoms' orbitals. Each spin has levels of its own, which only roughly stand for the ion's multiplets.", "dipole_and_polarisability": "ωB97M-V without its VV10 term, in PySCF, with all electrons in x2c-TZVPPall and diffuse functions. The polarisability is the electronic part alone, from the dipole in small static fields."}, "checks_against_measurements": ["On 13 measured peak cross sections of main-group molecules (etchants, CO2 and halides of Si, Ga, Ge and Sn), BEB on Hartree–Fock's levels is off by a mean of 1.54 Å² (20.6%), and it misses the limits that were set beforehand (20% in values, 50% in their differences, and 85% of those with the right sign). Its mean signed error is -9.8%, and its largest is 3.71 Å². Its differences between related molecules are 38% off, and 10 of the 11 that are clearly not zero have the right sign. On those 13, BEB on G₀W₀'s levels is off by 22.7%, and misses the limits too. On 7 more (alcohols, oxides of nitrogen and C2H2), which are too few to judge, the two are off by 12.5% and 20.6%, or 16.1% and 19.5% with a rough value for SiMe4.", "The rates, and the cross sections away from the peak, aren't checked.", "On 240 measured photoelectron bands up to 20 eV, of 50 small closed-shell molecules with no metal (matched in order), G₀W₀ is off by a mean of 0.24 eV (1.6%) and at most 1.0 eV, which passes the limit of 3% that was set beforehand. On 58 measured first bands of closed shells, many with heavy atoms, G₀W₀ is off by a mean of 0.15 eV (1.3%) and at most 0.5 eV, which passes the limit of 3% that was set beforehand. Radicals' aren't checked.", "On 16 measured polarisabilities (of hydrides, halides, three metallocenes and OsO4), ωB97M-V is off by a mean of 0.31 Å³ (3.6%), which passes the limit of 6% that was set beforehand, as do its trends. It had no case like this one, so this counts as unchecked."], "vertical_ionisation_energy_eV": {"ωB97M-V": 6.68, "PBE0-D3(BJ)": 6.84, "r²SCAN-D4": 6.84, "B2GP-PLYP-D3(BJ)": 6.77, "CCSD(T)": 6.8}, "Hartree–Fock_orbitals_[binding_eV,kinetic_eV,electrons]": [[7.8, 22.9, 1, "moved to the ionisation energy"], [11.0, 37.3, 1], [11.6, 28.0, 1], [11.9, 28.4, 1], [12.1, 36.7, 1], [13.2, 31.6, 1], [13.6, 32.6, 1], [14.7, 26.2, 4], [15.2, 24.2, 3], [15.4, 23.5, 1], [17.6, 28.1, 1], [17.6, 34.2, 2], [18.1, 25.9, 1], [25.1, 33.1, 2], [25.8, 30.8, 2], [30.7, 47.7, 2], [304.7, 435.9, 4], [422.6, 601.8, 2]], "BEB_cross_section_Å²": {"8 eV": 0.287, "10 eV": 0.696, "12 eV": 1.1, "15 eV": 2.15, "20 eV": 4.81, "30 eV": 8.56, "50 eV": 11.5, "70 eV": 12.0, "100 eV": 11.5, "200 eV": 8.92, "500 eV": 5.14, "1000 eV": 3.09}, "its_peak": {"eV": 70, "Å²": 12.0}, "BEB_rate_coefficient_for_Maxwellian_electrons_m³_per_s": {"kT = 2 eV": {"value": 8.2e-16, "with_the_methods'_highest_and_lowest_ionisation_energies": [7.4e-16, 8.2e-16]}, "kT = 3 eV": {"value": 4.1e-15, "with_the_methods'_highest_and_lowest_ionisation_energies": [3.8e-15, 4.1e-15]}, "kT = 5 eV": {"value": 2e-14, "with_the_methods'_highest_and_lowest_ionisation_energies": [1.9e-14, 2e-14]}, "kT = 10 eV": {"value": 9e-14, "with_the_methods'_highest_and_lowest_ionisation_energies": [8.8e-14, 9e-14]}}, "on_G₀W₀'s_levels": {"G₀W₀_levels_[binding_eV,kinetic_eV,electrons,make-up]": [[7.1, 23.8, 1, "49% Si 3p"], [10.2, 37.5, 1, "84% N 2p"], [10.9, 28.7, 1, "68% C 2p"], [10.9, 37.0, 1, "77% N 2p"], [11.2, 29.0, 1, "69% C 2p"], [12.4, 33.2, 1, "42% C 2p, 26% N 2p"], [12.7, 33.9, 1, "39% C 2p, 29% N 2p"], [13.9, 26.8, 4, "58% C 2p, 38% H 1s"], [14.4, 24.3, 4, "57% C 2p, 32% H 1s"], [16.5, 26.9, 2, "42% N 2p, 22% C 2p"], [16.7, 34.9, 2, "63% N 2p, 31% H 1s"], [22.2, 34.0, 2, "52% C 2s, 38% H 1s"], [22.7, 31.4, 2, "49% C 2s, 35% H 1s"], [26.7, 48.2, 2, "60% N 2s, 26% H 1s"], [278.8, 435.5, 4, "99% C 1s", "DFT's"], [391.4, 601.4, 2, "100% N 1s", "DFT's"]], "BEB_cross_section_Å²": {"8 eV": 0.168, "10 eV": 0.529, "12 eV": 1.09, "15 eV": 2.46, "20 eV": 5.48, "30 eV": 9.6, "50 eV": 12.7, "70 eV": 13.1, "100 eV": 12.5, "200 eV": 9.64, "500 eV": 5.53, "1000 eV": 3.32}, "its_peak": {"eV": 68, "Å²": 13.1}, "BEB_rate_coefficient_for_Maxwellian_electrons_m³_per_s": {"kT = 2 eV": 7e-16, "kT = 3 eV": 4e-15, "kT = 5 eV": 2.1e-14, "kT = 10 eV": 1e-13}, "agreement": "Its first level, at 7.08 eV, is 6% above ωB97M-V's vertical ionisation energy. Its peak is 9% above that on Hartree–Fock's levels, and its rate at kT = 3 eV is 1% below theirs."}, "in_ωB97M-V": {"dipole_moment_D": 0.73, "mean_polarisability_Å³": 10.5}, "atoms_in_ωB97X-D3(BJ)_Å": "Si 0.000 0.000 0.000; C 0.267 -0.188 1.852; H -0.399 -0.943 2.278; H 1.295 -0.491 2.067; H 0.073 0.765 2.355; C 1.079 1.367 -0.710; H 0.878 2.309 -0.189; H 0.885 1.517 -1.776; H 2.138 1.125 -0.595; N -1.654 0.480 -0.233; H -2.387 -0.047 0.218; H -1.954 0.783 -1.147", "run_times": ["ωB97X-D3(BJ) relaxations of a neutral species, with its vibrations, and its single points in four functionals and with spin–orbit coupling, and its ions at that structure, its Hartree–Fock orbitals and its dipole in small fields, in PySCF (12 atoms): 565 s on 4 vCPUs (Intel Xeon).", "ωB97X-D3(BJ) single points of a neutral and its cation, with the neutral's Hartree–Fock orbitals and G0W0 levels, in PySCF (12 atoms): 37 s on 4 vCPUs (AMD EPYC)."]}